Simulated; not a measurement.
{"formula": "TiCu5Zn4", "space_group": "P4/mmm", "property": "magnetic moments under pressure", "method": {"name": "r²SCAN, from cells of slightly less and more volume with the shape and atoms relaxed, at 0 K", "program": "dft", "known_error": "In our tests of r²SCAN on three strongly magnetic metals, the net moment's fall with pressure was within 12% of the measured one in two of them, but three times too small in YFe₂, and in 29 crystals whose d ln m/d ln V was 1 or more, another meta-GGA found no magnetic order in half, and typically differed by a factor of two in the rest."}, "notes": ["The remaining notes are on the crystal's structure and ground state.", "r²SCAN can give a metal moments that are too large, or that the real one lacks, and can choose the wrong order."], "caution": "The crystal's structure or ground state is in some doubt; see the notes after the results.", "structure": {"cell": {"a": 2.851, "c": 15.75}, "sites": [["Ti", "1a", 0, 0, 0], ["Cu", "1d", 0.5, 0.5, 0.5], ["Cu", "2h", 0.5, 0.5, 0.1126], ["Cu", "2h", 0.5, 0.5, 0.306], ["Zn", "2g", 0, 0, 0.208], ["Zn", "2g", 0, 0, 0.4031]], "relaxed_in": "r²SCAN", "starting_structure": "a calculated one from the Alexandria database"}, "values": {"log_moment_slope_with_log_volume": null, "hydrostatic_bulk_modulus_GPa": null}, "ground_state": {"method": "r²SCAN", "program": "dft", "energy_above_hull_meV_per_atom": 31, "magnetic_order": "antiferromagnetic", "kind_of_order_is_decided_in_this_method": false}, "notes_on_the_results": {"notes": ["Under pressure the cell has a strain that costs next to nothing, so no slope is given.", "The remaining notes are on the crystal's structure and ground state.", "The magnetic order is undecided, since the lowest states are too close to rank with confidence."]}, "run_times": {"this_property": ["r²SCAN relaxation in a fixed cell, 3 runs (20 atoms, 324 k-points, spin-polarised, 3 steps): 27 to 41 s each on 16 vCPUs, summing to 1.8 min."]}}